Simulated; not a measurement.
{"formula": "LaIrPdSb2", "space_group": "P4/nmm", "property": "relaxed structure and formation energy", "method": {"name": "r²SCAN", "program": "our DFT code", "known_error": "On compounds other than oxides and halides in our tests, it missed measured formation enthalpies by 0.06 eV per atom and volumes by 1.6% on average. Its competing phases and elements may have used any of our builds. Put on one zero, their energies agreed within 0.13 meV per atom in nine of ten, but about one magnetic run in fifty ended in another state."}, "notes": ["A learned potential took the relaxation's first steps, and DFT finished it. No distortion of lower symmetry was looked for, except any that an order of spins or orbitals brings, so the crystal may be unstable against one.", "The values with spin–orbit coupling rest on a further run, with no atom moved. All the others leave it out. In our tests on six compounds, our DFT code and VASP differed by 0.01 eV per atom on average in the coupling's effect on the formation energy.", "The hull is built from a list of measured and predicted phases of these elements, in the same method. Most of those were relaxed by a learned potential and then loosely by DFT, which in a few left the potential's cell as it was.", "In our tests the cohesive energies of 22 transition metals missed by 0.4 eV per atom on average, and a compound carries its elements' errors in proportion.", "The states at the Fermi level are averaged over about 0.1 eV.", "A label such as Sb1 counts that element's sites, in the structure's order.", "Our list of phases has no other structure of this formula, so none was compared."], "values": {"formation_energy_eV_per_atom": -0.918, "energy_above_hull_meV_per_atom": 0, "cohesive_energy_eV_per_atom": 4.97, "band_gap_eV": 0.0, "states_at_fermi_level_per_eV_per_atom": 0.37, "unenhanced_sommerfeld_coefficient_mJ_per_K2_per_mol_of_atoms": 0.87, "density_g_per_cm3": 10.09, "volume_Å3_per_atom": 22.42, "magnetic_order": "none", "formation_energy_with_spin_orbit_eV_per_atom": -0.906, "band_gap_with_spin_orbit_eV": 0.0, "states_at_fermi_level_with_spin_orbit_per_eV_per_atom": 0.38, "dimensions_of_bonding": 3, "is_polar": false, "nearest_neighbours_Å": {"Ir–Sb": 2.6, "Pd–Sb": 2.71, "La–Pd": 3.47}, "neighbours": {"La": "4 Pd at 3.47 Å, 8 Sb (4 at 3.49 and 4 at 3.50 Å) and 4 Ir at 3.57 Å [1 more Sb at 3.98 Å]", "Ir": "5 Sb (1 at 2.60 and 4 at 2.62 Å) and 4 La at 3.57 Å", "Pd": "4 Sb at 2.71 Å, 4 Pd at 3.28 Å and 4 La at 3.47 Å", "Sb1": "4 Ir at 2.62 Å, 4 Sb at 3.28 Å and 4 La at 3.50 Å", "Sb2": "1 Ir at 2.60 Å, 4 Pd at 2.71 Å and 4 La at 3.49 Å [1 more La at 3.98 Å]"}, "lowest_mixture_of_other_formulas": [{"formula": "LaPdSb", "space_group": "P6_3/mmc", "share_of_atoms": 0.6, "formation_energy_eV_per_atom": -1.268, "structure_is_from": "the Materials Project"}, {"formula": "IrSb2", "space_group": "P2_1/c", "share_of_atoms": 0.3, "formation_energy_eV_per_atom": -0.434, "structure_is_from": "the Materials Project"}, {"formula": "Ir", "share_of_atoms": 0.1}], "energy_above_that_mixture_meV_per_atom": -26}, "structure": {"origin_choice": 2, "cell": {"a": 4.64, "c": 10.415}, "sites": [["La", "2c", 0.25, 0.25, 0.2478], ["Ir", "2c", 0.25, 0.25, 0.6159], ["Pd", "2a", 0.75, 0.25, 0], ["Sb", "2b", 0.75, 0.25, 0.5], ["Sb", "2c", 0.25, 0.25, 0.8657]], "relaxed_in": "r²SCAN", "before_relaxation": {"source": "a guess, made by putting other elements into a known structure and scaling its cell", "space_group": "P4/nmm", "origin_choice": 2, "cell": {"a": 4.677, "c": 10.531}, "sites": [["La", "2c", 0.25, 0.25, 0.2528], ["Ir", "2c", 0.25, 0.25, 0.6139], ["Pd", "2a", 0.75, 0.25, 0], ["Sb", "2b", 0.75, 0.25, 0.5], ["Sb", "2c", 0.25, 0.25, 0.8598]]}}, "notes_on_the_results": {"notes": ["The formation energy is relative to double hcp La, fcc Ir, fcc Pd (ferromagnetic in r²SCAN, unlike the real metal; the moments lower that metal by about 10 meV per Pd atom) and rhombohedral Sb.", "No lower state came from starting with parallel or opposed spins."]}, "run_times": {"relaxation_and_ground_state": ["The learned potential PET-MAD, first guess at the structure, which DFT may not use (10 atoms): 22 s on 4 vCPUs (Intel Xeon).", "Our DFT code, r²SCAN single point, 9 runs: from 10 s (10 atoms, 144 k-points, light settings) to 51 s (20 atoms, 72 k-points, spin-polarised, light settings) on 4 vCPUs (AMD EPYC), summing to 3.3 min.", "Our DFT code, r²SCAN single point, 2 runs (20 atoms, 72 k-points, spin-polarised, light settings): 17 to 23 s each on 16 vCPUs (AMD EPYC).", "Our DFT code, r²SCAN relaxation (10 atoms, 192 k-points, 5 steps): 9 s on 16 vCPUs (AMD EPYC).", "Our DFT code, r²SCAN single point with band energies (10 atoms, 196 k-points, bands at 121 k-points): 15 s on 16 vCPUs (AMD EPYC).", "Our DFT code, r²SCAN single point with density of states (10 atoms, 147 k-points, 1,176-point k-mesh for the density of states): 9 s on 16 vCPUs (AMD EPYC).", "Our DFT code, r²SCAN+SOC single point with density of states (10 atoms, 147 k-points, 1,176-point k-mesh for the density of states): 33 s on 16 vCPUs (AMD EPYC).", "Together these used 43 vCPU-minutes."]}}